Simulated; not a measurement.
{"title": "Infrared bands before and after a step. Dissociative adsorption, on bare rutile SnO₂(110): MoO₂Cl₂ dissociates at its bond to Cl", "sort": "dissociative adsorption", "process": "Steps of this sort occur in chemical vapour and atomic layer deposition. These molecules and this surface are one of many combinations that were calculated for comparison, and need not be a working process.", "equation": "MoO₂Cl₂ → MoO₂Cl* + Cl*", "notation": "A star marks what is bound to the surface.", "surface": "bare rutile SnO₂(110)", "molecules": ["MoO₂Cl₂, dichlorodioxomolybdenum"], "series": [{"series": "on several surfaces: MoO₂Cl₂ dissociates at its bond to Cl", "what_changes": "the surface", "here": "bare rutile SnO₂(110)"}], "method": {"structures": "The slab was cut from the bulk crystal, with 4 trilayers, of which the lowest 2 are held. Its back is bare and relaxed. The cell has r²SCAN+rVV10's own lattice constants. Binding on this face changes with the number of layers. On the bare slab, split water is bound about 0.1 eV (6%) more weakly than with five or six. A learned potential (or in a few steps a rule) proposed the step's product, and r²SCAN+rVV10 in our DFT code relaxed it and the surface before the step. Lower forms may exist. The periodic cell is 11.71 by 11.71 Å at 70°, with about 10 Å of vacuum along z. For this record each method relaxed all but the 72 held atoms again, in that same cell, by our quasi-Newton optimiser on VASP's forces, to 0.015 eV/Å unless a doubt says otherwise.", "dft": "Plane-wave PAW DFT in VASP 6.6.1, with a cutoff of 520 eV, the Γ point alone, Gaussian smearing of 0.01 eV, a dipole correction, and no spin unless a note says so. A value is r²SCAN+rVV10's unless it names another method.", "vibrations": "Each method's force constants are from central differences of its forces, at ±0.03 Å, or ±0.015 Å for an H on C, N, O, F or another H. Only the atoms whose positions are listed move: the added and the reacting groups, some other groups whose bond to H the step stretches, shortens or turns, and some of the atoms that hold them. The others are held in place, and atoms that a translation of the slab relates share their constants.", "bands": "A band gathers nearby modes with one assignment, and gives their summed intensity and their mean wavenumber, weighted by the intensities of r²SCAN+rVV10's modes. Another method's modes, and those with every moving H replaced by D, are matched by overlap, and left out where that is poor. Modes under 300 cm⁻¹ aren't given, nor the slab's own, nor most that are dark because like groups move out of phase. A band's coupling is the kinetic energy that the held neighbours would have as free masses, as a share of its own. It's stated from 4%, where the band is less sure, and the band is left out from 8%, or from 30% for a ligand's own motion. Some that are given still lie among the slab's own phonons, and would mix with them.", "assignments": "Our code makes the assignments, by each bond's share of the potential energy and the bends' kinetic energies. Shares are rough for bends, and for bonds in a ring or a bridge, so a name with a share under half is unsure too. “On” lists a group's bonded neighbours, and a dash says nothing of a bond's order. Symmetric and antisymmetric compare a bridge's bonds to like atoms, and otherwise the like bonds of the atom that is named first. A skeletal bend changes the directions of the named atom's bonds to heavy atoms. Its share is scaled down above 1100 cm⁻¹, where such motion is mostly recoil. A force constant is the Cartesian one between the bond's two atoms, along the bond, and not a valence one.", "intensities": "An intensity is the usual double-harmonic one, per mole of cells, for only the named directions of the field. The normal one is from the slope of the whole cell's dipole, so it includes the slab's screening, and is that for a field in the vacuum. The in-plane one sums both directions, from PBEsol's Born charges by perturbation theory, with no dipole correction. These are rough on so few k-points, and what their sum misses zero by is taken off the slab's own heavy atoms. "}, "known_errors": ["Against 27 measured bands of groups on oxides and nitrides, mostly as powders or films, r²SCAN+rVV10's wavenumbers (with anharmonicity for stretches of H, and otherwise harmonic) are a median 1.5% off, or 27 cm⁻¹, with 11 too high. 25 are within 6%, and the worst is 9% off. Of 24 differences of 20 cm⁻¹ or more between like bands, 19 have the right sign, and their median error is 60%. 2 more measured bands couldn't be matched with a calculated one. 1 hadn't finished, and couldn't turn the verdict. That missed our marks, which were a median of 2.5%, nine in ten within 6%, four signs in five, and differences to 50%.", "Intensities weren't checked on surfaces. In 21 measured bands of 8 small gases, r²SCAN+rVV10's are a median 18% off, and lie between 0.7 and 1.6 times the measured ones, which are themselves unsure by 10 to 20%.", "On 10 structures, letting one more shell of atoms move moved the bands above 1200 cm⁻¹ by a median of under 0.1% (at most 0.9%), and moved or split the lower ones by a median 0.7% (at most 7.4%). The former's intensities of over 10 km/mol changed by a median of under 1% (at most 87%).", "On 10 structures, a cutoff of 800 eV with finer grids (or on a metal a finer k-mesh and semicore shells) moved the bands above 1200 cm⁻¹ by a median 0.4% (at most 0.9%), and moved or split the lower ones by a median 0.2% (at most 2.1%). The former's intensities of over 10 km/mol changed by a median 3% (at most 25%).", "Wavenumbers are unscaled, and are for this one structure at rest, with its periodic images moving in phase. Overtones, Fermi resonances, line widths, temperature, other conformers and sites, and coupling to groups that are held are all left out."], "after_the_step": {"moving_atoms": "MoSn₆O₅Cl₂", "modes_given": "9 of 42", "bands": [{"assignment": "Mo–O stretch of O on Mo", "at": "O146", "modes": 1, "harmonic_per_cm": {"r²SCAN+rVV10": 1048, "rev-vdW-DF2": 1010, "PBEsol": 1025}, "normal_intensity_km_per_mol": {"r²SCAN+rVV10": 81, "rev-vdW-DF2": 70, "PBEsol": 72}, "in_plane_intensity_km_per_mol": {"PBEsol": 3.1}, "bond_Å": {"r²SCAN+rVV10": 1.663, "rev-vdW-DF2": 1.677, "PBEsol": 1.67}, "force_constant_eV_per_Å2": 53.4}, {"assignment": "Mo–O stretch of O on Mo and Sn", "at": "O147", "modes": 1, "harmonic_per_cm": {"r²SCAN+rVV10": 794, "rev-vdW-DF2": 769, "PBEsol": 779}, "normal_intensity_km_per_mol": {"r²SCAN+rVV10": 21, "rev-vdW-DF2": 17, "PBEsol": 17}, "in_plane_intensity_km_per_mol": {"PBEsol": 470}, "bond_Å": {"r²SCAN+rVV10": 1.786, "rev-vdW-DF2": 1.796, "PBEsol": 1.789}, "force_constant_eV_per_Å2": 27.1}, {"assignment": "antisymmetric Sn–O stretch of O on Mo and three Sn", "at": "O137", "coupling_percent": 5, "modes": 1, "harmonic_per_cm": {"r²SCAN+rVV10": 634, "rev-vdW-DF2": 622, "PBEsol": 614}, "normal_intensity_km_per_mol": {"r²SCAN+rVV10": 0.9, "rev-vdW-DF2": 0.4, "PBEsol": 0.4}, "in_plane_intensity_km_per_mol": {"PBEsol": 420}, "bond_Å": {"r²SCAN+rVV10": 2.111, "rev-vdW-DF2": 2.111, "PBEsol": 2.114}, "force_constant_eV_per_Å2": 5.5}, {"assignment": "symmetric Mo–O stretch of O on Mo and two Sn", "at": "O143", "share_percent": 76, "modes": 1, "harmonic_per_cm": {"r²SCAN+rVV10": 617, "rev-vdW-DF2": 599, "PBEsol": 605}, "normal_intensity_km_per_mol": {"r²SCAN+rVV10": 52, "rev-vdW-DF2": 44, "PBEsol": 43}, "in_plane_intensity_km_per_mol": {"PBEsol": 620}, "bond_Å": {"r²SCAN+rVV10": 1.94, "rev-vdW-DF2": 1.95, "PBEsol": 1.939}, "force_constant_eV_per_Å2": 11.3}, {"assignment": "antisymmetric Sn–O stretch of O on Mo and three Sn", "at": "O137", "share_percent": 73, "mixed_with": "Sn–O stretch of O on Mo and Sn (16%)", "modes": 1, "harmonic_per_cm": {"r²SCAN+rVV10": 530, "rev-vdW-DF2": 515, "PBEsol": 514}, "normal_intensity_km_per_mol": {"r²SCAN+rVV10": 0.8, "rev-vdW-DF2": 0.2, "PBEsol": 0.4}, "in_plane_intensity_km_per_mol": {"PBEsol": 120}, "bond_Å": {"r²SCAN+rVV10": 2.107, "rev-vdW-DF2": 2.108, "PBEsol": 2.108}, "force_constant_eV_per_Å2": 5.8}, {"assignment": "Sn–O stretch of O on Mo and two Sn", "at": "O143 O144", "share_percent": 40, "coupling_percent": 8, "modes": 3, "harmonic_per_cm": {"r²SCAN+rVV10": 485, "rev-vdW-DF2": 467, "PBEsol": 471}, "range_per_cm": [454, 517], "by_field_per_cm": {"normal": 498, "in_plane": 484}, "normal_intensity_km_per_mol": {"r²SCAN+rVV10": 27, "rev-vdW-DF2": 22, "PBEsol": 22}, "in_plane_intensity_km_per_mol": {"PBEsol": 1000}, "bond_Å": {"r²SCAN+rVV10": 2.117, "rev-vdW-DF2": 2.135, "PBEsol": 2.125}, "force_constant_eV_per_Å2": 6.2}, {"assignment": "Sn–Cl stretch of Cl on Sn", "at": "Cl148", "coupling_percent": 5, "modes": 1, "harmonic_per_cm": {"r²SCAN+rVV10": 353, "rev-vdW-DF2": 335, "PBEsol": 343}, "normal_intensity_km_per_mol": {"r²SCAN+rVV10": 19, "rev-vdW-DF2": 14, "PBEsol": 14}, "in_plane_intensity_km_per_mol": {"PBEsol": 6.9}, "bond_Å": {"r²SCAN+rVV10": 2.354, "rev-vdW-DF2": 2.369, "PBEsol": 2.352}, "force_constant_eV_per_Å2": 10.4}], "strongest_left_out_for_their_coupling": ["skeletal bend at Sn on six O", "Mo–O stretch of O on Mo and three Sn", "symmetric Sn–O stretch of O on Mo and two Sn"], "agreement": "rev-vdW-DF2's wavenumbers lie a mean 3.3% below r²SCAN+rVV10's, and it agrees on the order of 9 of 9 pairs of bands 20 to 200 cm⁻¹ apart. PBEsol's wavenumbers lie a mean 2.6% below r²SCAN+rVV10's, and it agrees on the order of 9 of 9 pairs of bands 20 to 200 cm⁻¹ apart.", "positions_Å": "Sn116 12.43 4.55 16.33; Sn119 8.55 10.07 16.22; Sn120 11.19 11.94 16.16; Sn124 9.11 6.38 16.41; Sn125 11.87 8.18 16.01; Sn126 14.41 10.12 16.48; O137 10.66 9.90 16.15; O143 10.57 7.57 17.59; O144 12.70 9.19 17.63; Mo145 10.82 9.26 18.51; O146 10.98 8.93 20.14; O147 9.12 9.75 18.28; Cl148 12.41 4.70 18.68; Cl149 11.36 11.67 18.70"}, "difference_spectrum": {"about": "r²SCAN+rVV10's harmonic spectrum of the moving groups alone, after the step less before, for a field along the normal, with Gaussian lines 20 cm⁻¹ wide at half height. These are its largest peaks above 950 cm⁻¹ that come from the bands given, each as the km/mol of one line of the same height. A band that only shifts makes a loss beside a gain, though one of the two can be too low or too weak to be listed. Gases aren't included. Nor are any groups that were held, whose intensities can change by as much or more, as an adsorbate screens or turns them.", "peaks": [{"per_cm": 1048, "gain": 81, "mostly": "Mo–O stretch of O on Mo"}]}, "notes": ["No bands were calculated before the step, where the reacting site has only bare atoms."], "run_times": ["r²SCAN+rVV10 relaxation in VASP, after a rough warm-up in PBEsol (149 atoms): 2,549 s on 32 vCPUs (AMD EPYC).", "r²SCAN+rVV10 force constants and dipole derivatives by finite differences in VASP, after a rough warm-up in PBEsol, 7 runs (149 atoms): 6,390 to 9,005 s each on 32 vCPUs (AMD EPYC, Intel Xeon).", "rev-vdW-DF2 relaxation in VASP, after a rough warm-up in PBEsol (149 atoms): 2,657 s on 32 vCPUs (AMD EPYC).", "rev-vdW-DF2 force constants and dipole derivatives by finite differences in VASP, after a rough warm-up in PBEsol, 4 runs (149 atoms): 2,904 to 5,204 s each on 32 vCPUs (AMD EPYC, Intel Xeon).", "PBEsol relaxation in VASP, after a rough warm-up in PBEsol (149 atoms): 965 s on 32 vCPUs (AMD EPYC).", "PBEsol force constants and dipole derivatives by finite differences in VASP, after a rough warm-up in PBEsol, 2 runs (149 atoms): 4,132 to 6,128 s each on 32 vCPUs (AMD EPYC).", "PBEsol Born charges by perturbation theory in VASP, after a rough warm-up in PBEsol (149 atoms): 10,421 s on 32 vCPUs (AMD EPYC)."]}